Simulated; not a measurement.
{"step": "CH3CHC* → CH2CHC* + H*", "face": "tetragonal MoSi₂(110)", "about": "Part of a network of reactions for the thermal atomic layer deposition of MoSi2 on itself. The slab was cut from the crystal at rev-vdW-DF2's lattice (a = 3.215, c = 7.867 Å), and is 6.8 Å thick, with its lowest 50% of atoms held and Mo and Si outermost. In rev-vdW-DF2 its surface energy is 8% above that of the lowest face that was tried, (112), at chemical potentials midway between those of the film's equilibria with its two neighbouring solids. In rev-vdW-DF2's tests of this slab with Cl, CO and an adatom, a finer k-mesh than the energies' moved an energy of adsorption by up to 0.005 eV (0.2%), a wider cell (where the site was the same) by 0.007 eV (0.3%), and more held layers by 0.04 eV (2.1%), where the percentages are of those energies' mean size. The film is taken to be this form of the crystal, though it may grow in another, or be amorphous.", "method": "Plane-wave PAW DFT in our DFT code. rev-vdW-DF2 made the structures and vibrations, from starts that learned potentials proposed, and r²SCAN+rVV10, optB88-vdW and RPBE are single points on those structures. optB88-vdW is close kin to rev-vdW-DF2, so their agreement shows little, and RPBE has no dispersion, so it binds large fragments too weakly. A star marks what is adsorbed. Each fragment is alone in its cell on a clean face, where a film that grows is crowded and rough. Energies are electronic, with no zero-point energy unless they say so. The slab is Mo28Si56, with its lowest 42 atoms held, in a cell of 1.25 nm² by 25 Å, with a dipole correction. Its k-mesh is 2×2 shifted for structures and 3×3 for energies, which are extrapolated from a Gaussian smearing of 0.2 eV. Each energy had a search for lower electronic states. rev-vdW-DF2's also tested for a magnet, and the other methods have spin only where it found one. Wavenumbers are with the slab held still, so by the reduced mass the stretch of a bond to one of its atoms is too low, by up to about half where that atom is much the lighter. Reactants and products are each at their lowest found, and apart, from runs that aren't among those timed here. Atoms count as bonded within 1.22 times the sum of their covalent radii plus 0.1 Å, and hollows of different stacking aren't told apart.", "search": "The learned potential PET-MAD began 18 scans and 40 guesses with the bonds half made, and refined the lowest, which it also tried at 24 other places. Another learned potential climbed from 32 copies of the lowest tops. DFT tried 2 of the lowest paths, and a lower one may exist. Moves between sites and conformers are taken to be faster than the step. One calculator jumped between all these structures, which is the likely cause of any warning on its trajectory's energy.", "known_errors": ["Against 15 barriers of small molecules on Ru, Rh, Ir and NiAl, derived from measurements (three are those of functionals that match molecular beams, one of them RPBE), the mean absolute error was 0.41 eV (46% of the mean size) in rev-vdW-DF2, 0.50 (55%) in r²SCAN+rVV10, 0.35 (39%) in optB88-vdW and 0.16 (18%) in RPBE. On average rev-vdW-DF2 put the 7 from the gas 0.56 eV (77%) too low, the 5 splittings on the surface 0.29 eV (31%) too low and the 3 recombinations 0.28 eV (22%) too high. In rev-vdW-DF2, 29 differences between them of over 0.2 eV (0.87 on average) were 58% off, and 86% had the right sign. So rev-vdW-DF2 missed our pass mark (0.2 eV and 25%, with differences under 50% off and 85% right in sign). RPBE met it. Trends between faces are barely tested. No measured case had a halogen, a precursor or a large ligand, or was on Mo or a silicide.", "A random 162 steps were searched again on PET-MAD alone, about three times as hard and from another seed. In rev-vdW-DF2 its top was over 0.1 eV lower (about 14% of a typical barrier) in 24, and that much higher in 11. Only 10 of the lower ones were converged saddles that lead to the products, and those were at most 0.5 eV lower.", "As a test of the program alone, VASP made r²SCAN+rVV10 single points on the same structures for 1099 steps of smaller fragments without spin. Its barriers differed from our DFT code's by a mean 0.004 eV (0.6% of their mean size), and by at most 0.03."], "outcome": "The top is a saddle that was converged on DFT's forces, with a negative curvature along its mode. DFT relaxations from its two sides gave the structures before and after it. Those could stop at 0.05 eV/Å, so either may be a shelf and no true minimum.", "top_above_the_reactants_eV": {"rev-vdW-DF2": 0.71, "r²SCAN+rVV10": 0.67, "optB88-vdW": 0.82, "RPBE": 1.0, "range": "0.33 eV, 41% of their mean size (0.15 eV without RPBE)"}, "reaction_energy_eV": {"rev-vdW-DF2": 0.14, "r²SCAN+rVV10": 0.18, "optB88-vdW": 0.18, "RPBE": 0.37, "range": "0.23 eV, 106% of their mean size (0.04 eV without RPBE)", "signs": "agree"}, "rates": {"about": "By transition-state theory, at kT/h over the highest in free energy of the top and the two sides, with no tunnelling, diffusion or count of equivalent paths. Where two fragments meet, a constant is per site, and is to be multiplied by both coverages. The adsorbate's atoms vibrate harmonically on a rigid slab, with imaginary modes and those under 50 cm⁻¹ raised to that, which understates the entropy of what is loosely bound.", "°C": [200, 300, 400], "forward": {"rev-vdW-DF2_zero_point_change_to_the_top_eV": -0.13, "rev-vdW-DF2_prefactor_over_the_top_at_300_°C_per_s": "1.6e+12", "log10_rate_constant_per_s": {"rev-vdW-DF2": [6.0, 7.1, 7.9], "r²SCAN+rVV10": [6.4, 7.4, 8.2], "optB88-vdW": [4.8, 6.1, 7.0], "RPBE": [2.9, 4.5, 5.7], "range": [3.5, 2.9, 2.5], "range_without_RPBE": [1.6, 1.3, 1.2]}}, "backward": {"rev-vdW-DF2_zero_point_change_to_the_top_eV": 0.02, "rev-vdW-DF2_prefactor_over_the_top_at_300_°C_per_s": "2.3e+12", "log10_rate_constant_per_s": {"rev-vdW-DF2": [6.1, 7.2, 7.9], "r²SCAN+rVV10": [6.9, 7.9, 8.5], "optB88-vdW": [5.3, 6.5, 7.4], "RPBE": [5.4, 6.6, 7.5], "range": [1.6, 1.4, 1.1], "range_without_RPBE": [1.6, 1.4, 1.1]}}}, "in_rev-vdW-DF2": {"apart": {"CH3CHC*": "C to 1 Mo and 2 Si; C to 1 Mo", "CH2CHC*": "C to 1 Mo and 2 Si; C to 1 Mo (×2)", "H*": "H to 1 Mo"}, "along_the_path": {"before": {"eV_against_the_top_on_the_structures_mesh": -0.65, "parting_C4–H5_Å": 1.1, "bonded": "C to 2 Mo and 2 Si; C to 1 Mo"}, "top": {"eV_against_the_top_on_the_structures_mesh": 0.0, "parting_C4–H5_Å": 1.62, "bonded": "C to 2 Mo and 2 Si; C to 1 Mo (×2); H to 1 Mo"}, "after": {"eV_against_the_top_on_the_structures_mesh": -0.08, "parting_C4–H5_Å": 2.15, "bonded": "C to 2 Mo and 2 Si; C to 1 Mo (×2); H to 1 Mo and 1 Si"}}, "at_the_top": {"bonds_to_the_slab_Å": {"C1–Si(s)": [1.86, 1.88], "C1–Mo(s)": [2.33, 2.58], "C2–Mo(s)": [2.31], "C4–Mo(s)": [2.42], "H5–Mo(s)": [1.8]}, "own_bonds_Å": {"C1–C2": 1.45, "C2–H3": 1.09, "C2–C4": 1.43, "C4–H6": 1.1, "C4–H7": 1.09}, "bader_charge_e": -1.89, "bader_charges_e": {"C1": -1.6, "C2": -0.1, "H3": 0.05, "C4": -0.12, "H5": -0.21, "H6": 0.04, "H7": 0.05}, "work_function_eV": {"clean": 4.45, "with_it": 4.19}, "d_band_centre_of_the_bonded_atoms_when_clean_eV": -0.11, "largest_move_of_a_slab_atom_Å": 0.35, "wavenumbers_cm-1": "759i 171 236 343 352 461 524 573 693 831 886 986 1045 1140 1207 1354 1430 1616 2985 3030 3070", "structure_Å": "C1 0.00 0.00 0.94; C2 1.01 0.03 1.97; H3 1.36 -0.91 2.40; C4 1.65 1.25 2.37; H5 2.69 1.86 1.29; H6 1.05 2.16 2.47; H7 2.44 1.15 3.13; Si(s) -0.63 1.49 0.02; Si(s) 0.21 -1.55 -0.11; Mo(s) 2.00 0.78 0.03; Mo(s) -2.25 -0.76 -0.07"}}, "run_times": ["a search for a fragment's poses with the learned potential PET-MAD (91 atoms): 468 s on 16 vCPUs (Intel Xeon).", "a search for a step's saddles with the learned potential PET-MAD (91 atoms): 703 s on 16 vCPUs (AMD EPYC).", "rev-vdW-DF2 search for a saddle and its ends in our DFT code, with the learned potential PET-MAD choosing the steps (91 atoms): 760 s on 16 vCPUs (Intel Xeon).", "rev-vdW-DF2 relaxation of a slab in our DFT code (84 atoms): 23 s on 16 vCPUs (AMD EPYC).", "rev-vdW-DF2 single point on a slab in our DFT code, with a search for lower electronic states, 3 runs (84 to 91 atoms): 23 to 313 s each on 16 vCPUs (AMD EPYC).", "r²SCAN+rVV10 single point on a slab in our DFT code, with a search for lower electronic states, 2 runs (84 to 91 atoms): 89 to 116 s each on 16 vCPUs (AMD EPYC).", "optB88-vdW single point on a slab in our DFT code, with a search for lower electronic states, 2 runs (84 to 91 atoms): 34 to 63 s each on 16 vCPUs (AMD EPYC, Intel Xeon).", "RPBE single point on a slab in our DFT code, with a search for lower electronic states, 2 runs (84 to 91 atoms): 37 to 44 s each on 16 vCPUs (AMD EPYC, Intel Xeon).", "searches for saddles and their ends with a learned potential, and not DFT (91 atoms): 21 s on one shared H100.", "rev-vdW-DF2 force constants of an adsorbate by finite differences in our DFT code, 2 runs (91 atoms): 291 to 468 s each on 16 vCPUs (AMD EPYC, Intel Xeon)."]}